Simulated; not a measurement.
{"formula": "MgZn3Se4", "space_group": "P-43m", "property": "refractive index and optical absorption", "method": {"name": "r²SCAN by independent particles, moved to HSE06's gap, without excitons, local fields, phonons or spin–orbit coupling", "program": "dft", "known_error": "In our tests on 54 crystals with direct gaps over 1.2 eV, it missed the refractive index measured below the gap by 3% on average, while Abbe numbers were about a quarter too high, and absorption near the edge was often only half the measured."}, "notes": ["The onsets share the error of HSE06's gap. In our tests on 150 semiconductors to which it gave 1 to 4 eV, HSE06 missed the measured gap by 0.3 eV on average, and was up to about 1 eV too narrow in ionic ones.", "The remaining notes are on the crystal's structure and ground state.", "The gap in r²SCAN is typically 20 to 30% too narrow, by our tests."], "caution": "Some of these results are doubtful; see the notes after them.", "structure": {"cell": {"a": 5.738}, "sites": [["Mg", "1a", 0, 0, 0], ["Zn", "3c", 0, 0.5, 0.5], ["Se", "4e", 0.2562, 0.2562, 0.2562]], "relaxed_in": "r²SCAN", "starting_structure": "an ordered model of a disordered alloy, made by putting other elements into a structure from the Materials Project or the Crystallography Open Database and relaxing it with the learned potential PET-OMat"}, "values": {"refractive_index_at_long_wavelengths": 2.36, "electronic_permittivity": 5.58, "refractive_index_at_589_nm": 2.51, "abbe_number": null, "onset_of_direct_absorption_at_1_per_μm_eV": 2.66, "onset_above_band_gap_eV": 0.02, "onset_of_direct_absorption_at_10_per_μm_eV": 3.86, "direct_absorption_at_589_nm_per_μm": 0, "efficiency_of_an_ideal_solar_cell_0.5_μm_thick_by_direct_absorption_percent": 9.2}, "ground_state": {"method": "r²SCAN", "program": "dft", "energy_above_hull_meV_per_atom": 14, "magnetic_order": "none"}, "notes_on_the_results": {"notes": ["Every transition is moved up by 0.51 eV, which makes the least direct gap 2.64 eV, as in HSE06. That is also its band gap.", "The transition across r²SCAN's least direct gap, at Γ, is allowed: its Kane energy 2|p|²/m is 12.13 eV, as a mean over polarisations. That is summed over the 3 transitions within about 0.03 eV of the lowest.", "Up to 10 eV, the mean ε₂, smoothed, has peaks of 14 at 6.2 eV and 8.8 at 8.2 eV.", "The index rises by 0.1519 from 656 to 486 nm, for an Abbe number of 9.9, which doesn't count, since the crystal absorbs at or near those wavelengths.", "Sunlight (AM1.5G) offers 4.6 mA/cm² above the band gap of 2.64 eV, of which a film 500 nm thick on a mirror, with no reflection at its front, absorbs 4.3. With only the radiative loss of a perfect absorber with that gap, a film's efficiency would be 9.2%.", "Spin–orbit coupling, which is left out, narrows the least direct gap by 0.14 eV, and may move the onsets by as much."]}, "run_times": {"this_property": ["HSE06 single point (8 atoms, 54 k-points): 7 s on 16 vCPUs (AMD EPYC).", "r²SCAN single point with independent-particle optics, 2 runs (8 atoms, 5×5×5 k-mesh): 7 s (1 k-point for the optics, 15 empty bands) and 63 s (36 empty bands) on 4 vCPUs (AMD EPYC).", "Together these used 6.5 vCPU-minutes."]}}